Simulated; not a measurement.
{"material": "amorphous SiO₂/largely crystalline HfO₂ with an oxide layer of 75% Mg and 25% W", "family": "dipole layers between amorphous silica and largely crystalline hafnia", "design": {"dopant": "Mg", "codopant": "W", "share": 25}, "added_cations_1e14_per_cm2": {"Mg": 5.44, "W": 1.81}, "method": "Learned potentials made this structure. NEP89 quenched the two films, and PET-MAD relaxed them, and then, with every mass set to 25 u, melted the middle of the stack at 5000 K, held it at 3200 K for 4.5 ps, cooled it to 1400 K in 9 ps and then to 100 K, and relaxed it. r²SCAN at 500 eV (PAW, Γ point, dipole correction) then relaxed it for up to 12 steps, towards 0.12 eV/Å. Atoms tagged 0 stayed where the potentials put them, and those tagged 2 moved as one body. The undoped stacks' and crystalline oxides' values were calculated beforehand in the DFT code, with the same PAW files. A threshold shift is the vacuum step of a blank, which is the same stack with a layer of HfO₂, less this stack's.", "check_against_measurements": "This method missed its check: for six elements, differences between mean shifts were 0.32 V off, where 0.25 was allowed and predicting no change gives 0.44. That supports a large change's direction, and not its size. The other quantities are unchecked. No measured shift was compared for W.", "limits": "There is no silicon channel, gate metal or fixed charge, and the layer was put at the interface by hand. The potentials have no explicit long-range electrostatics. PET-MAD's energies favour large dipoles more than r²SCAN's do, so it probably exaggerates differences between layers. The slab's free faces can set its gap. The melt's height is fixed by an assumed volume for each oxide, which the added thickness mostly repeats.", "note": "This is one small glass. Its step scatters from glass to glass by 0.6 to 1.2 V, depending on the layer, so only the mean of many is a prediction. A state's shares are as the DFT code divides it among the atoms, and another division would give other shares.", "zero_of_the_shifts": "The blank only adds HfO₂ to HfO₂, which should shift nothing, yet its vacuum step lies 0.26 ± 0.05 V from that of the stack with no layer, for an unknown cause. So the zero of these shifts is unsure by about that much, and those from the blank were mostly more negative than the measured ones. This layer's mean shift is negative from the blank and positive from the stack with no layer, so the calculation doesn't show which way it moves a threshold.", "threshold_shift_of_all_cells_V": {"mean": -0.252, "standard_error": 0.067, "cells": 127, "mean_from_the_stack_with_no_layer": 0.016}, "r2SCAN": {"vacuum_step_hafnia_less_silica_eV": -1.909, "slab_gap_eV": 3.082, "highest_filled_state_shares": {"Si": 0.04, "O": 0.94, "Hf": 0.0, "Mg": 0.02, "W": 0.0}, "lowest_empty_state_shares": {"Si": 0.02, "O": 0.39, "Hf": 0.04, "Mg": 0.0, "W": 0.55}, "threshold_shift_V": 0.504, "largest_force_left_eV_per_angstrom": 0.116, "dopants": {"Mg": {"effective_coordination_number": 3.95, "oxygen_bond_angstrom": 2.003, "share_of_its_oxygens_on_Si": 0.3, "share_of_its_oxygens_on_Hf": 0.65}, "W": {"effective_coordination_number": 4.38, "oxygen_bond_angstrom": 1.81, "share_of_its_oxygens_on_Si": 0.22, "share_of_its_oxygens_on_Hf": 0.56}}, "Si_O_Si_bridges": 43, "oxygens_on_one_Si": 10, "O_O_bonds": 0}, "structure_from_the_learned_potentials": {"cell_angstrom": [10.5, 10.5, 29.0], "elements": "Si O Si O O Si Si O Si O O O O Si O Si O O O O Si O Si O O Si Si Si O O O O Si O O Si O O O Si O O O Si O Si O O O O O O O Si Si O O O O O O O Si Si Si O Si O O Si O O O Hf O O O Hf Hf O Hf O O O O O O O O O O Hf O O O Hf O O O Hf O O O O O Hf O O O Hf O Hf O Hf Hf O Hf O O O O O Hf Hf O Hf Hf O O O Hf O Hf Hf O O Hf O O O Hf O Hf Hf Mg Mg Mg O O Mg O O O O W W O O Mg O O Mg O O", "tags": "00001100011011111111101000011110101011010100110101001100111000000000110012211121221212212221111111212211222122122122121112221111221221122122211111111111111111111111", "positions_angstrom": [[4.75, 7.036, 8.836], [2.42, 5.132, 6.09], [0.911, 1.338, 6.355], [9.968, 1.146, 5.586], [8.384, 0.837, 12.23], [7.37, 5.694, 9.524], [4.015, 5.354, 6.468], [6.361, 6.863, 9.046], [9.177, 10.267, 6.019], [10.22, 8.295, 9.964], [5.931, 0.077, 11.923], [8.077, 5.046, 8.189], [1.996, 1.127, 14.08], [4.458, 0.436, 11.315], [6.594, 4.742, 10.616], [8.963, 7.911, 10.875], [3.23, 4.608, 10.314], [0.303, 5.089, 13.355], [4.603, 0.828, 9.743], [2.177, 8.666, 9.669], [1.834, 4.723, 9.616], [4.184, 5.686, 8.077], [3.009, 8.255, 10.998], [8.884, 2.545, 8.301], [4.571, 6.675, 5.68], [6.017, 2.934, 6.443], [1.333, 4.062, 6.684], [7.35, 0.109, 11.156], [2.52, 7.204, 12.061], [5.023, 5.085, 12.874], [3.556, 9.647, 11.586], [9.097, 10.41, 7.659], [1.012, 10.339, 13.93], [2.568, 8.235, 5.699], [3.778, 1.647, 12.112], [8.727, 3.839, 7.328], [7.886, 9.14, 10.778], [7.157, 1.038, 9.84], [7.56, 3.459, 6.238], [0.764, 3.925, 12.358], [10.188, 4.301, 6.69], [6.788, 3.112, 12.776], [1.618, 2.688, 5.849], [0.97, 7.788, 9.052], [1.283, 6.219, 9.19], [9.954, 1.129, 11.752], [4.386, 8.223, 7.776], [0.336, 10.476, 12.446], [6.209, 0.022, 7.695], [9.913, 0.938, 10.149], [0.701, 8.116, 7.517], [10.209, 9.089, 5.499], [0.747, 4.222, 10.77], [3.024, 2.16, 13.426], [6.171, 10.5, 6.065], [0.667, 1.459, 7.955], [8.507, 6.474, 10.339], [2.278, 3.567, 13.035], [4.289, 7.372, 10.341], [5.818, 1.536, 5.604], [7.659, 10.104, 5.489], [1.819, 3.884, 8.205], [4.148, 8.184, 6.153], [5.887, 1.155, 8.805], [1.2, 8.951, 6.213], [4.926, 4.071, 6.05], [9.696, 1.158, 8.545], [5.078, 9.391, 5.564], [10.349, 2.547, 12.42], [6.459, 4.551, 12.267], [1.77, 10.483, 6.225], [5.759, 2.565, 8.014], [7.004, 7.904, 19.795], [4.302, 2.476, 23.087], [0.302, 9.48, 21.498], [7.221, 4.142, 19.932], [4.068, 2.542, 14.624], [5.779, 9.407, 19.306], [6.968, 7.726, 21.984], [8.937, 5.333, 15.13], [4.305, 5.975, 23.086], [3.159, 0.727, 23.508], [9.562, 4.653, 18.878], [5.601, 7.725, 23.456], [1.893, 9.006, 13.992], [0.304, 5.978, 21.498], [5.552, 9.479, 21.5], [3.94, 8.976, 19.04], [0.349, 4.226, 23.453], [8.078, 2.476, 21.695], [8.08, 5.976, 21.693], [7.705, 0.941, 16.834], [5.958, 10.138, 17.46], [3.108, 1.524, 17.38], [2.653, 6.216, 15.102], [7.764, 5.976, 19.126], [8.341, 9.513, 16.698], [1.956, 0.771, 19.83], [8.408, 4.226, 23.506], [0.653, 6.009, 18.984], [5.55, 2.477, 21.5], [3.16, 7.727, 23.508], [0.339, 6.837, 17.132], [1.48, 7.785, 19.836], [0.299, 2.475, 21.495], [9.554, 2.475, 23.083], [3.158, 4.227, 23.511], [10.495, 9.684, 18.405], [5.6, 4.225, 23.456], [9.556, 9.475, 23.086], [6.669, 0.712, 19.862], [9.553, 5.975, 23.083], [0.352, 0.727, 23.455], [8.973, 3.959, 16.845], [1.717, 4.226, 21.982], [2.83, 9.477, 21.696], [10.219, 8.873, 16.541], [5.552, 5.976, 21.499], [1.973, 8.971, 16.854], [7.62, 5.346, 17.312], [1.525, 4.101, 19.715], [8.41, 0.728, 23.51], [4.304, 9.477, 23.085], [6.967, 0.726, 21.985], [7.256, 7.722, 14.668], [2.036, 9.444, 18.845], [4.621, 1.156, 16.094], [2.748, 5.983, 18.115], [2.827, 2.477, 21.697], [2.831, 5.975, 21.696], [6.19, 2.586, 19.229], [5.6, 0.728, 23.457], [1.717, 0.726, 21.981], [0.65, 5.748, 15.307], [4.788, 7.492, 16.44], [8.079, 9.477, 21.702], [1.719, 7.726, 21.982], [4.638, 4.619, 16.391], [8.41, 7.724, 23.51], [0.351, 7.728, 23.454], [6.966, 4.226, 21.982], [8.458, 2.291, 18.292], [3.054, 8.292, 15.362], [2.619, 2.519, 19.048], [3.756, 5.787, 11.621], [9.619, 8.903, 19.943], [7.569, 1.87, 13.912], [0.431, 4.183, 16.488], [8.494, 2.387, 15.637], [3.984, 4.644, 14.515], [4.338, 9.818, 15.285], [10.066, 7.53, 14.861], [6.568, 0.673, 15.149], [5.999, 2.171, 17.285], [8.529, 6.748, 13.972], [4.394, 6.012, 17.445], [5.549, 5.999, 18.758], [4.36, 3.233, 19.274], [9.421, 2.997, 19.909], [7.56, 5.644, 12.878], [9.189, 7.704, 12.474], [6.26, 9.098, 15.751], [9.421, 7.105, 19.364], [10.485, 10.323, 15.17]]}, "structure_after_r2SCAN": {"cell_angstrom": [10.5, 10.5, 29.0], "elements": "Si O Si O O Si Si O Si O O O O Si O Si O O O O Si O Si O O Si Si Si O O O O Si O O Si O O O Si O O O Si O Si O O O O O O O Si Si O O O O O O O Si Si Si O Si O O Si O O O Hf O O O Hf Hf O Hf O O O O O O O O O O Hf O O O Hf O O O Hf O O O O O Hf O O O Hf O Hf O Hf Hf O Hf O O O O O Hf Hf O Hf Hf O O O Hf O Hf Hf O O Hf O O O Hf O Hf Hf Mg Mg Mg O O Mg O O O O W W O O Mg O O Mg O O", "tags": "00001100011011111111101000011110101011010100110101001100111000000000110012211121221212212221111111212211222122122122121112221111221221122122211111111111111111111111", "positions_angstrom": [[4.75, 7.036, 8.836], [2.42, 5.132, 6.09], [0.911, 1.338, 6.355], [9.968, 1.146, 5.586], [8.388, 0.778, 12.202], [7.375, 5.697, 9.5], [4.015, 5.354, 6.468], [6.361, 6.863, 9.046], [9.177, 10.267, 6.019], [10.216, 8.327, 9.929], [5.914, 0.057, 11.894], [8.077, 5.046, 8.189], [2.027, 1.119, 14.043], [4.446, 0.43, 11.284], [6.606, 4.716, 10.557], [8.953, 7.925, 10.814], [3.201, 4.615, 10.331], [0.273, 5.143, 13.209], [4.593, 0.798, 9.711], [2.18, 8.65, 9.676], [1.82, 4.718, 9.606], [4.184, 5.686, 8.077], [3.014, 8.25, 11.003], [8.884, 2.545, 8.301], [4.571, 6.675, 5.68], [6.017, 2.934, 6.443], [1.333, 4.062, 6.684], [7.331, 0.091, 11.127], [2.552, 7.205, 12.085], [5.088, 5.095, 12.816], [3.545, 9.65, 11.582], [9.097, 10.41, 7.659], [1.036, 10.344, 13.869], [2.568, 8.235, 5.699], [3.76, 1.665, 12.036], [8.727, 3.839, 7.328], [7.851, 9.126, 10.716], [7.151, 1.056, 9.841], [7.56, 3.459, 6.238], [0.725, 3.912, 12.288], [10.188, 4.301, 6.69], [6.78, 3.066, 12.69], [1.618, 2.688, 5.849], [0.97, 7.788, 9.052], [1.263, 6.218, 9.208], [9.942, 1.121, 11.726], [4.386, 8.223, 7.776], [0.365, 10.495, 12.392], [6.209, 0.022, 7.695], [9.908, 0.928, 10.134], [0.701, 8.116, 7.517], [10.209, 9.089, 5.499], [0.711, 4.152, 10.696], [3.018, 2.167, 13.359], [6.171, 10.5, 6.065], [0.667, 1.459, 7.955], [8.518, 6.478, 10.3], [2.218, 3.547, 12.989], [4.291, 7.374, 10.339], [5.818, 1.536, 5.604], [7.659, 10.104, 5.489], [1.819, 3.884, 8.205], [4.148, 8.184, 6.153], [5.887, 1.155, 8.805], [1.2, 8.951, 6.213], [4.926, 4.071, 6.05], [9.696, 1.158, 8.545], [5.078, 9.391, 5.564], [10.282, 2.553, 12.398], [6.496, 4.519, 12.194], [1.77, 10.483, 6.225], [5.759, 2.565, 8.014], [7.127, 7.883, 19.588], [4.386, 2.429, 22.872], [0.386, 9.433, 21.284], [7.289, 4.095, 19.724], [4.109, 2.535, 14.516], [5.866, 9.349, 19.1], [7.052, 7.679, 21.77], [9.04, 5.269, 15.042], [4.389, 5.928, 22.871], [3.243, 0.68, 23.294], [9.65, 4.604, 18.699], [5.685, 7.677, 23.242], [1.907, 9.01, 13.907], [0.388, 5.931, 21.284], [5.637, 9.432, 21.286], [4.03, 8.924, 18.846], [0.433, 4.179, 23.239], [8.162, 2.429, 21.481], [8.165, 5.929, 21.479], [7.809, 0.874, 16.672], [6.014, 10.102, 17.267], [3.204, 1.397, 17.191], [2.76, 6.15, 14.974], [7.853, 5.931, 18.933], [8.4, 9.407, 16.59], [2.056, 0.736, 19.628], [8.493, 4.179, 23.292], [0.759, 5.96, 18.818], [5.634, 2.43, 21.285], [3.244, 7.68, 23.293], [0.439, 6.762, 16.966], [1.586, 7.738, 19.636], [0.383, 2.428, 21.281], [9.638, 2.428, 22.868], [3.242, 4.18, 23.297], [10.59, 9.65, 18.238], [5.684, 4.178, 23.241], [9.641, 9.428, 22.872], [6.748, 0.654, 19.654], [9.637, 5.928, 22.869], [0.436, 0.68, 23.241], [9.083, 3.903, 16.679], [1.801, 4.179, 21.768], [2.914, 9.43, 21.482], [10.29, 8.795, 16.402], [5.637, 5.929, 21.284], [2.062, 8.891, 16.676], [7.69, 5.266, 17.146], [1.603, 4.049, 19.53], [8.495, 0.681, 23.296], [4.388, 9.429, 22.871], [7.051, 0.679, 21.77], [7.353, 7.614, 14.564], [2.126, 9.402, 18.651], [4.727, 1.08, 15.914], [2.825, 5.923, 17.971], [2.912, 2.43, 21.483], [2.915, 5.928, 21.482], [6.274, 2.532, 19.027], [5.684, 0.681, 23.243], [1.801, 0.678, 21.767], [0.769, 5.689, 15.186], [4.866, 7.454, 16.286], [8.163, 9.43, 21.488], [1.803, 7.679, 21.768], [4.767, 4.572, 16.292], [8.494, 7.676, 23.296], [0.435, 7.68, 23.24], [7.05, 4.179, 21.768], [8.547, 2.217, 18.132], [3.144, 8.25, 15.17], [2.678, 2.471, 18.801], [3.772, 5.789, 11.613], [9.654, 8.869, 19.733], [7.631, 1.857, 13.804], [0.566, 4.101, 16.333], [8.592, 2.333, 15.49], [4.11, 4.601, 14.449], [4.431, 9.761, 15.083], [10.165, 7.471, 14.731], [6.677, 0.598, 14.988], [6.101, 2.104, 17.09], [8.639, 6.665, 13.857], [4.478, 5.984, 17.307], [5.644, 6.012, 18.61], [4.425, 3.14, 19.053], [9.516, 2.944, 19.711], [7.652, 5.563, 12.781], [9.212, 7.723, 12.402], [6.366, 9.037, 15.578], [9.52, 7.066, 19.154], [10.503, 10.308, 15.099]]}, "run_times": ["melt and quench of 2 cells with the learned potential PET-MAD, 64 runs (164 atoms): 1,999 to 5,488 s each on 4 vCPUs (AMD EPYC, Intel Xeon).", "r²SCAN relaxation, 128 runs (164 atoms): 104 to 896 s each on 16 vCPUs (AMD EPYC, Intel Xeon).", "HSE06 single point, 4 runs (164 atoms): 408 to 715 s each on 16 vCPUs (AMD EPYC, Intel Xeon)."]}